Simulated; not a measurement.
{"formula": "Rh6In2C", "space_group": "P4/mmm", "property": "optical response and colour of a metal", "method": {"name": "r²SCAN", "program": "dft", "known_error": "In our tests on 21 metals, its reflectance near 633 nm missed the measured one by 4 percentage points in the median, but by 19 to 28 in copper, TiN and AuAl₂, and in an earlier test by 38 in VN."}, "notes": ["The spectrum is that of independent particles, without local fields or spin–orbit coupling. The free electrons' damping isn't calculated, but taken as 0.1 eV. The transitions between bands are smeared by 0.1 eV, and their lifetimes, which would smooth peaks and dips, are left out.", "A reflectance is a flat surface's at normal incidence, and the colour is that of its mirror reflection in daylight. They and ε are means over polarisations. The film is free-standing and has that mean ε, and the sunlight is AM1.5G. The sphere is far smaller than the wavelength, and a value for a range is a mean over photon energy.", "The lowest plasmon is taken as the first energy at which ε₁ rises through zero with an ε₂ under 2, or under 5 if that zero is sharp. The strongest peak of energy loss can lie far higher. Over 8 eV ε₁ often grazes zero, so the plasmon can be many eV wide, and another zero could have counted. Its energy hasn't been tested against measurement."], "structure": {"cell": {"a": 4.057, "c": 7.817}, "sites": [["Rh", "2e", 0, 0.5, 0.5], ["Rh", "2f", 0, 0.5, 0], ["Rh", "2g", 0, 0, 0.2575], ["In", "2h", 0.5, 0.5, 0.2601], ["C", "1a", 0, 0, 0]], "relaxed_in": "r²SCAN", "starting_structure": "a calculated one, made by putting other elements into a structure from the Materials Project or the Crystallography Open Database and relaxing it with the learned potential PET-OMat"}, "values": {"unscreened_plasma_energy_of_free_electrons_eV": 4.07, "least_unscreened_plasma_energy_over_polarisations_eV": 3.68, "polarisation_of_plasmon_and_onset": "across c", "lowest_plasmon_eV": 20.62, "interband_onset_eV": null, "reflectance_percent": {"450 nm": 53, "550 nm": 66, "633 nm": 66, "650 nm": 66}, "permittivity_at_633_nm": {"ε1": -9.9, "ε2": 27}, "interband_ε2": {"0.5 eV": 70, "0.75 eV": 44, "1 eV": 38, "1.25 eV": 31, "1.5 eV": 39, "2 eV": 26, "3 eV": 13, "5 eV": 7.1}, "plasmonic_quality_−ε1/ε2_at_633_nm": 0.36, "colour_CIELAB": {"L*": 84, "a*": -2, "b*": 10, "C*": 10}, "sunlight_absorbed_by_an_opaque_piece_percent": 36, "daylight_through_a_10_nm_film_percent": 21, "width_of_hyperbolic_range_eV": 0.0, "absorption_of_a_small_sphere_in_water_um2_per_um3": {"400 to 700 nm": 16, "700 to 1350 nm": 3.9}, "mean_interband_ε2_from_800_to_2500_nm": 42}, "ground_state": {"method": "r²SCAN", "program": "dft", "energy_above_hull_meV_per_atom": 64, "magnetic_order": "none"}, "notes_on_the_results": {"notes": ["The free electrons' plasma energy is 4.07 eV (4.3 across c and 3.7 along c). The plasmon is given for light polarised across c, where the crystal conducts best. That polarisation's ε₁ first rises through zero at 1.19 eV, but with an ε₂ of 33 that is too damped to count as a plasmon. The lowest zero that is sharp, or has little loss, is the plasmon at 20.62 eV.", "For light polarised across c, the ε₂ of the transitions between bands is already over 1 at 0.3 eV, the lowest energy that is looked at, so no onset is given. A clear window, in which it stays under 1 just above the plasmon, is looked for only where the plasmon lies under 5 eV.", "At 633 nm, depending on the polarisation, it reflects 64% across c and 69% along c, a contrast of 6 points by the unrounded values.", "The absorption of a small sphere of it in water has no strong, clear peak between 0.5 and 5 eV, but rises to 58 μm² per μm³ by 5 eV. The sphere's plasmon needs ε₁ near −3.5 and a small ε₂.", "From 3.69 eV to 4.31 eV, ε₁ is negative for one polarisation and positive for another, and that is the widest of several such stretches. But to count as hyperbolic it has to be larger in size than ε₂ in both, and no such range is 0.05 eV wide. Within that stretch it comes nearest at 3.92 eV, where ε is −2.6 + 8.9i across c and 2.4 + 7.1i along c.", "The remaining notes are on the crystal's structure and ground state.", "The crystal lies 64 meV per atom above another structure of this formula, one built by analogy with a form of Rh₆In₂B, in space group Fm-3m."]}, "run_times": {"this_property": ["r²SCAN single point with independent-particle optics (9 atoms, 486 k-points, 139 bands, k·p interpolation between the k-points): 72 s on 4 vCPUs (AMD EPYC)."]}}